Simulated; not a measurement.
{"formula": "Ag2RhF5", "space_group": "Cmcm", "property": "dielectric response", "method": {"name": "r²SCAN perturbation theory, at 0 K", "program": "dft"}, "notes": ["In our tests on crystals that have gaps under 1.5 eV and no Pb or Bi, the electronic permittivity was up to 40% off.", "The indices and the reflectance, at normal incidence, hold well below the gap and above the vibrations, and the polarisability is by Clausius and Mossotti's relation. A single permittivity is a mean over directions, and the single index and the reflectance follow from the mean electronic permittivity. The principal indices are listed lowest first, and the birefringence is their spread.", "Tensors have x along a and y in the plane of a and b, and a Born tensor is that of the atom at its site's listed position, with a row for each direction of the field. An element's sites are numbered in the structure's order.", "The listed frequencies are harmonic, at Γ and transverse, with each degenerate set given once. Stability away from Γ wasn't calculated.", "The remaining notes are on the crystal's structure and ground state.", "r²SCAN puts Cu's and Ag's filled d levels too high, so such a compound's gap is typically 1 to 2 eV too narrow, and can close."], "caution": "Some of these results are doubtful; see the notes after them.", "structure": {"cell": {"a": 3.992, "b": 12.579, "c": 10.176}, "sites": [["Ag", "8f", 0, 0.1298, 0.1046], ["Rh", "4c", 0, 0.838, 0.25], ["F", "4c", 0, 0.3182, 0.25], ["F", "8f", 0, 0.0522, 0.6137], ["F", "8f", 0, 0.2732, 0.6113]], "relaxed_in": "r²SCAN", "starting_structure": "a calculated one from the Alexandria database"}, "values": {"static_permittivity": null, "electronic_permittivity": 3.51, "ionic_permittivity": null, "refractive_index": 1.87, "principal_refractive_indices": [1.768, 1.868, 1.976], "birefringence": 0.208, "reflectance_below_the_gap": 0.092, "electronic_polarisability_Å3_per_formula_unit": 13.9, "static_permittivity_tensor": null, "electronic_permittivity_tensor": [[3.9, 0, 0], [0, 3.49, 0], [0, 0, 3.13]], "born_charges_e": [{"site": "Ag", "mean": 1.36, "tensor": [[1.25, 0, 0], [0, 1.57, 0.05], [0, 0.16, 1.26]]}, {"site": "Rh", "mean": 2.9, "tensor": [[3.22, 0, 0], [0, 2.68, 0], [0, 0, 2.81]]}, {"site": "F1", "mean": -1.28, "tensor": [[-3.01, 0, 0], [0, -0.47, 0], [0, 0, -0.36]]}, {"site": "F2", "mean": -1.04, "tensor": [[-0.34, 0, 0], [0, -1.41, -0.58], [0, -0.32, -1.38]]}, {"site": "F3", "mean": -1.13, "tensor": [[-1.01, 0, 0], [0, -1.27, 0.62], [0, 0.37, -1.11]]}], "infrared_active_frequencies_cm-1": [21, 62, 84, 92, 147, 148, 165, 172, 201, 252, 292, 296, 300, 477, 487, 489, 517, 532], "permittivity_that_each_adds": null, "other_optical_frequencies_cm-1": [21, 29, 38, 52, 59, 59, 72, 88, 116, 118, 119, 146, 159, 165, 167, 203, 249, 275, 276, 278, 285, 301, 489, 489, 492, 562, 572], "highest_polar_longitudinal_frequency_cm-1": 565}, "ground_state": {"method": "r²SCAN", "program": "dft", "energy_above_hull_meV_per_atom": 61, "magnetic_order": "none"}, "notes_on_the_results": {"notes": ["The least direct gap is only 1.01 eV in r²SCAN, whose gaps are usually too narrow, so the electronic permittivity and the figures that grow with it may be too large. In our tests r²SCAN's ε∞ was 7% above measurement in GaAs, but 29% in Cu₂O, whose band edge has d states.", "The static permittivity is too unsure to count as a result. A polar vibration, at 21 cm⁻¹, is too near zero to tell whether the crystal would distort, since for such a vibration a real frequency under 23 cm⁻¹ can't be told from an imaginary one. As calculated, the static permittivity would be 7.35 along a, 5.67 along b and 15.4 along c, with a mean of 9.46. The polar vibrations' mean frequency, weighted by what each adds and taken over inverse squares, is only roughly 29 cm⁻¹.", "The lowest optical vibration's kinetic energy is 39% Ag, 31% F and 30% Rh, and the highest one's 80% F and 20% Rh.", "The structure's symmetry forbids piezoelectricity."], "on_the_method": {"known_error": "In our tests against measurements, in r²SCAN, electronic permittivities under 5, in transition metals' compounds, were typically 10% off (4 crystals)."}}, "run_times": {"this_property": ["r²SCAN DFPT Γ-point phonons, permittivity and Born charges with their ground state (16 atoms, 96 k-points, further k-points of its own for the field's response): 3.2 min on 16 vCPUs (Intel Xeon)."]}}